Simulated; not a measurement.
{"formula": "Cs8I3Br4", "space_group": "C2/m", "property": "magnetic ground state among collinear orders", "method": {"name": "r²SCAN+rVV10", "program": "dft", "known_error": "On insulators without a U in our tests, it told rightly whether a magnet has a net moment or is an antiferromagnet in 124 of 135, missed measured ordered moments by 0.4 μB on average, and gave an order to 9 of 22 that really have none. Its competing phases and elements may have used any of our builds. Put on one zero, their energies agreed within 0.13 meV per atom in nine of ten, but about one magnetic run in fifty ended in another state."}, "notes": ["The moments are spins alone, and a site's is that within a sphere whose radius is about 0.4 of its atom's shortest bond.", "A label such as Cs2 counts that element's sites, in the structure's order.", "The values leave out spin–orbit coupling."], "caution": "Some of these results are doubtful; see the notes after them.", "values": {"magnetic_order": "antiferromagnetic", "kind_of_order_is_decided_in_this_method": true, "net_moment_μB_per_formula_unit": 0.0, "site_moments_μB": {"Cs2": [0.02, -0.02], "Cs3": [0.02, -0.02], "Cs4": [0.01, -0.01]}, "list_of_orders": [{"order": "spins opposed in none of the Cs3–Cs4 pairs at 5.07 Å, half of the Cs2–Cs4 pairs at 5.19 Å, none of the Cs4–Cs4 pairs at 7.26 Å, none of the Cs3–Cs3 pairs at 7.29 Å and half of the Cs2–Cs2 pairs at 7.45 Å", "energy_meV_per_magnetic_atom": -3.3}, {"order": "spins opposed in all of the Cs3–Cs4 pairs at 5.07 Å, half of the Cs2–Cs4 pairs at 5.19 Å, all of the Cs4–Cs4 pairs at 7.26 Å, all of the Cs3–Cs3 pairs at 7.29 Å and half of the Cs2–Cs2 pairs at 7.45 Å", "energy_meV_per_magnetic_atom": -3.0}, {"order": "the ground state's order (spins opposed in all of the Cs3–Cs4 pairs at 5.07 Å, all of the Cs2–Cs4 pairs at 5.19 Å, all of the Cs4–Cs4 pairs at 7.26 Å, all of the Cs3–Cs3 pairs at 7.29 Å and half of the Cs2–Cs2 pairs at 7.45 Å)", "energy_meV_per_magnetic_atom": -2.8}, {"order": "parallel spins", "energy_meV_per_magnetic_atom": 0}]}, "structure": {"cell": {"a": 14.897, "b": 14.902, "c": 10.546, "beta": 135}, "sites": [["Cs", "4g", 0, 0.2561, 0], ["Cs", "4h", 0, 0.2534, 0.5], ["Cs", "4i", 0.2586, 0, 0.5115], ["Cs", "4i", 0.2606, 0, 0.0086], ["I", "2a", 0, 0, 0], ["I", "4e", 0.25, 0.25, 0], ["Br", "2b", 0, 0.5, 0], ["Br", "2d", 0, 0.5, 0.5], ["Br", "4f", 0.25, 0.25, 0.5]], "relaxed_in": "r²SCAN+rVV10", "starting_structure": "a calculated one from the Alexandria database"}, "ground_state": {"method": "r²SCAN+rVV10", "program": "dft", "energy_above_hull_meV_per_atom": 63}, "notes_on_the_results": {"notes": ["By their coarse meshes of k-points, the list's energies can be several meV off.", "Spins are opposed in all of the Cs3–Cs4 pairs at 5.07 Å and in all of the Cs2–Cs4 pairs at 5.19 Å. Each spin is spread over several atoms or lies between them. The spin density's absolute value adds up to 0.95 μB per formula unit, and the moments within atomic spheres, without their signs, to 0.10. The state that counts as parallel spins has a net moment of 1.00 μB per formula unit.", "This is the lowest state found from 21 collinear starts. The list's distances and energies, per magnetic atom, are from rougher runs with fewer k-points, on the structure relaxed from parallel spins. With the full k-points, and relaxed only where that promised a gain, this state lies 1.5 meV per magnetic atom below parallel spins. Relaxing this order promised next to no gain, so its structure is the one to which the parallel start relaxed. Most of the moment lies outside the spheres of the atoms that count as magnetic, so these energies aren't couplings between those atoms' spins. The list leaves out the starts that lost their opposed spins, or that were compared only on other k-points, and some higher states. With the full k-points, the start that is lowest in the list ends 0.2 meV per magnetic atom above this order, before either is relaxed. On the structure relaxed from parallel spins, this order lies 1.5 meV per magnetic atom below them with the full k-points, and 1.5 below them with a finer mesh. The atoms that count as magnetic here are 3/4 of the Cs."]}}